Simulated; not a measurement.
{"formula": "InAlSb2", "space_group": "I-42d", "property": "point defect", "of": {"defect": "Mg on Al's site"}, "method": {"name": "r²SCAN+rVV10 supercell at one k-point, searched from several starting structures in PBEsol, corrected for its size, and set against HSE06's band edges", "program": "VASP 6.6.1, with our DFT code for the band edges and the permittivity, and pydefect 0.10.1 for the correction", "known_error": "Twenty-four acceptors' levels were 0.26 eV from measured ones on average, and mostly too deep; formation energies were 0.5 eV off for Schottky and Frenkel pairs, nearly all in halides, and a like calculation of neutral oxygen vacancies was 0.8 eV off."}, "notes": ["Charges from +1 to −1 were calculated, in a supercell of 48 atoms whose images lie 11.8 Å apart. There, at one mean-value k-point, away from Γ, VASP relaxed six defect structures with PBEsol, and then, with r²SCAN+rVV10, the best at each charge that the defect held. A relaxation stops, often at its first step in the second functional, once it is predicted to gain under 4 meV more in the first or 8 meV in the second, and that gain is counted. One that runs out of steps may have up to 50 meV left. The size correction (after Kumagai and Oba) uses a static permittivity of 13.6 to 13.8 by axis.", "Only the nearest neighbours are listed, so longer bonds may be left out.", "The remaining notes are on the crystal's structure and ground state.", "Without spin–orbit coupling, a narrow gap in r²SCAN+rVV10 of a compound of Sb, Te, Hg or Tl can be too wide as well as too narrow.", "With spin–orbit coupling a gap in r²SCAN+rVV10 is usually too narrow, so it needn't be nearer the real one than the gap without."], "structure": {"cell": {"a": 6.335, "c": 12.634}, "sites": [["In", "4a", 0, 0, 0], ["Al", "4b", 0, 0, 0.5], ["Sb", "8d", 0.271, 0.25, 0.125]], "relaxed_in": "r²SCAN+rVV10", "starting_structure": "a calculated one from the Alexandria database"}, "values": {"host_band_gap_eV": 1.33, "stable_charges": [0, -1], "transition_levels": [{"charges": "0/-1", "above_valence_band_eV": 0.03, "below_conduction_band_eV": 1.3, "kind": "shallow acceptor"}], "formation_energy_with_fermi_level_at_valence_band_top_eV": {"0": 0.85, "-1": 0.88}, "formation_energy_with_fermi_level_in_mid_gap_eV": 0.21, "growth_for_these_energies": {"favours_the_defect": "most", "chemical_potentials_from_elements_at_0_K_eV": {"Mg": -0.82, "Al": -0.48}, "in_equilibrium_with": ["elemental Sb", "solid InSb from the Materials Project", "solid Mg₃Sb₂ from the Materials Project"]}}, "ground_state": {"method": "r²SCAN+rVV10", "program": "our DFT code", "energy_above_hull_meV_per_atom": 0, "magnetic_order": "none"}, "notes_on_the_results": {"notes": ["Aligned by the mean electrostatic potential, HSE06's valence-band top lies 0.17 eV below r²SCAN+rVV10's, and its conduction-band bottom 0.07 eV above r²SCAN+rVV10's, whose gap is 1.09 eV with the supercell's settings. These values leave out spin–orbit coupling, which narrows the ground state's gap by 0.20 eV. Unless it is said below, a deep level stays put while those edges move, so its depth changes by that edge's shift.", "The level (0/−1) is shallow: no deeper state of its hole was found by a search that began in PBEsol, and a hydrogen-like model with a calculated band mass of 0.36 free-electron masses binds it by roughly 0.026 eV.", "At a charge of −1, it has 4 Sb at 2.75 Å, where Al had 4 Sb at 2.67 Å.", "With the Fermi level less than 0.46 eV below the conduction-band bottom its energy is below zero, so it would form until it had pushed the Fermi level back."]}, "run_times": {"this_property": ["Our DFT code, r²SCAN single point, 2 runs (8 atoms): 6 s (36 k-points) and 11 s (147 k-points) on 4 vCPUs (AMD EPYC).", "Our DFT code, r²SCAN single point with band energies, 3 runs (8 atoms): from 6 s (36 k-points, bands at 7 k-points) to 11 s (36 k-points, bands at 39 k-points) on 4 vCPUs (AMD EPYC), summing to 26 s.", "Our DFT code, HSE06 single point with band energies (8 atoms, 75 k-points, bands at 2 k-points): 57 s on 16 vCPUs (AMD EPYC).", "Our DFT code, r²SCAN DFPT Γ-point phonons, permittivity and Born charges with their ground state (8 atoms, 5×5×5 k-mesh, further k-points of its own for the field's response): 41 s on 16 vCPUs (AMD EPYC).", "pydefect, finite-size charge corrections, 5 runs: 2 to 3 s each on 4 vCPUs (AMD EPYC), summing to 11 s.", "Its runs, timed or not, include those on the perfect crystal, and any on an element, but not those behind its hull of competing phases."]}}